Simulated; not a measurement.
{"step": "HCHO* → HCO* + H*", "covered_by": "(EtCp)*, 3 in the cell, or 1.9 a nm²", "abbreviations": {"EtCp": "ethylcyclopentadienyl, C7H9"}, "face": "Ru(0001)", "about": "Part of a network of reactions for the thermal atomic layer deposition of Ru on itself. The slab was cut from the crystal at rev-vdW-DF2's lattice (a = 2.711, c = 4.276 Å), and is 6.4 Å thick, with its lowest 50% of atoms held. In rev-vdW-DF2's tests of this slab with Cl, CO and an adatom, a finer k-mesh than the energies' moved an energy of adsorption by up to 0.01 eV (0.5%), a wider cell (where the site was the same) by 0.01 eV (0.6%), and more held layers by 0.07 eV (3.3%), where the percentages are of those energies' mean size.", "method": "Plane-wave PAW DFT in our DFT code. rev-vdW-DF2 made the structures and vibrations, from starts that learned potentials proposed, and r²SCAN+rVV10, optB88-vdW and RPBE are single points on those structures. optB88-vdW is close kin to rev-vdW-DF2, so their agreement shows little. RPBE has no dispersion, so it binds large fragments too weakly, to the slab and to each other. A star marks what is adsorbed. Energies are electronic, with no zero-point energy unless they say so. PET-MAD ran with D3 dispersion. The slab is Ru100, with its lowest 50 atoms held, in a cell of 1.59 nm² by 25 Å, with a dipole correction. Its k-mesh is 2×2 shifted for structures and 3×3 shifted for energies, which are extrapolated from a Gaussian smearing of 0.2 eV. Each energy had a search for lower electronic states. rev-vdW-DF2's also tested for a magnet, and the other methods have spin only where it found one. In a bond or a structure the slab's atoms are marked (s) and the layer's (l), and z is from the slab's highest atom under the layer alone. Atoms count as bonded within 1.22 times the sum of their covalent radii plus 0.1 Å, and hollows of different stacking aren't told apart. Wavenumbers are with the slab held still, so by the reduced mass the stretch of a bond to one of its atoms is too low, by up to about half where that atom is much the lighter. The layer is held still too, so the stretch of a heavy atom's bond to one of its light atoms can be several times too low. The layer's copies are spectators, and whatever the equation names is added to them. Every structure has that same count, which stay whole on the slab but are arranged anew, and its energy is taken against the layer alone, as its own search arranged it, which needn't be the lowest way. What is added can squeeze the spectators into the rest of a small cell, which can cost more than on a wide face at this coverage. Only a metal atom that is added, bare or in a complex, may bond to spectators, and not if one of its ligands is their like. Any other bond to one counts as another species, and so as another step. Whether such a layer would form, or last at a process's temperature, isn't tested here. Each reactant and product is at its lowest found, in a cell of its own with the whole layer.", "the_layer_alone_in_rev-vdW-DF2": {"copies_by_their_bonds": {"C to 1 Ru (×4); C to 2 Ru": 2, "C to 1 Ru (×5)": 1}}, "search": "The learned potential PET-MAD began 18 scans and 40 guesses with the bonds half made, tried tops in 80 further arrangements of the spectators, and refined the lowest. DFT tried 3 of its lowest paths, and a lower one may exist. Moves between sites, of the spectators too, are taken to be faster than the step.", "known_errors": ["Against 15 barriers of small molecules on Ru, Rh, Ir and NiAl, derived from measurements (three are those of functionals that match molecular beams, one of them RPBE), the mean absolute error was 0.41 eV (46% of the mean size) in rev-vdW-DF2, 0.50 (55%) in r²SCAN+rVV10, 0.35 (39%) in optB88-vdW and 0.16 (18%) in RPBE. On average rev-vdW-DF2 put the 7 from the gas 0.56 eV (77%) too low, the 5 splittings on the surface 0.29 eV (31%) too low and the 3 recombinations 0.28 eV (22%) too high. In rev-vdW-DF2, 29 differences between them of over 0.2 eV (0.87 on average) were 58% off, and 86% had the right sign. So rev-vdW-DF2 missed our pass mark (0.2 eV and 25%, with differences under 50% off and 85% right in sign). RPBE met it. Trends between faces are barely tested. No measured case had a halogen, a precursor or a large ligand, or was on Mo or a silicide.", "That check is of clean faces. Among spectators only two values were checked, water's binding among O on Ru and CO's barrier to burning among O on Rh (with 0.44 of a layer, against the measured 0.5), and the mean absolute error was 0.18 eV (20% of the mean size) in rev-vdW-DF2, 0.33 (37%) in r²SCAN+rVV10, 0.18 (21%) in optB88-vdW and 0.27 (30%) in RPBE. These are too few for a pass.", "A lower arrangement may exist. A fragment that is no step's reactant has seldom had such a start.", "Of 161 random states and tops on covered faces, a search twice as long from another seed found one lower by over 0.1 eV for 29 (18%), by 1.12 eV at most, and only a higher one for 25. It found one for 1 of the 2 that had none.", "In 14 random cases with no spin in the narrower cells, VASP's r²SCAN+rVV10 gave the saddles' heights over their two ends within 0.008 eV of this program's on average (1.0% of their mean size), and 0.04 eV at worst."], "outcome": "The top is a saddle that was converged on DFT's forces, with a negative curvature along its mode. DFT relaxations from its two sides gave the structures before and after it. Those could stop at 0.05 eV/Å, so either may be a shelf and no true minimum.", "top_above_the_reactants_eV": {"covered": {"rev-vdW-DF2": 0.11, "r²SCAN+rVV10": 0.12, "optB88-vdW": 0.13, "RPBE": 0.12, "range": "0.02 eV, 17% of their mean size (0.02 eV without RPBE)"}, "clean": {"rev-vdW-DF2": 0.13, "r²SCAN+rVV10": 0.1, "optB88-vdW": 0.21, "RPBE": 0.14}}, "top_above_the_free_molecule_eV": {"covered": {"rev-vdW-DF2": -1.29, "r²SCAN+rVV10": -1.52, "optB88-vdW": -1.22, "RPBE": -0.13, "range": "1.39 eV, 134% of their mean size (0.30 eV without RPBE)", "signs": "agree"}, "clean": {"rev-vdW-DF2": -1.27, "r²SCAN+rVV10": -1.51, "optB88-vdW": -1.15, "RPBE": -0.45}}, "top_above_the_products_eV": {"covered": {"rev-vdW-DF2": 0.4, "r²SCAN+rVV10": 0.45, "optB88-vdW": 0.43, "RPBE": 0.32, "range": "0.13 eV, 32% of their mean size (0.05 eV without RPBE)"}, "clean": {"rev-vdW-DF2": 0.55, "r²SCAN+rVV10": 0.6, "optB88-vdW": 0.54, "RPBE": 0.51}}, "reaction_energy_eV": {"covered": {"rev-vdW-DF2": -0.29, "r²SCAN+rVV10": -0.33, "optB88-vdW": -0.3, "RPBE": -0.21, "range": "0.12 eV, 42% of their mean size (0.04 eV without RPBE)", "signs": "agree"}, "clean": {"rev-vdW-DF2": -0.42, "r²SCAN+rVV10": -0.5, "optB88-vdW": -0.33, "RPBE": -0.37}}, "rise_of_the_top_from_the_clean_face_eV": {"rev-vdW-DF2": -0.02, "r²SCAN+rVV10": -0.02, "optB88-vdW": -0.07, "RPBE": 0.32, "range": "0.39 eV, 363% of their mean size (0.05 eV without RPBE)", "signs": "differ, but only by RPBE's"}, "rates": {"about": "By transition-state theory, at kT/h over the highest in free energy of the top and the two sides, with no tunnelling, diffusion or count of equivalent paths. Where two fragments meet, a constant is per site, and is to be multiplied by both coverages. The adsorbate's atoms vibrate harmonically on a rigid slab, with imaginary modes and those under 50 cm⁻¹ raised to that, which understates the entropy of what is loosely bound. They leave out the layer's own vibrations and the entropy of its arrangements.", "°C": [200, 300, 400], "forward": {"rev-vdW-DF2_zero_point_change_to_the_top_eV": -0.09, "rev-vdW-DF2_prefactor_over_the_top_at_300_°C_per_s": "9.5e+12", "log10_rate_constant_per_s": {"rev-vdW-DF2": [12.7, 12.8, 12.9], "r²SCAN+rVV10": [12.6, 12.7, 12.8], "optB88-vdW": [12.5, 12.6, 12.8], "RPBE": [12.6, 12.7, 12.8], "range": [0.2, 0.2, 0.1], "range_without_RPBE": [0.2, 0.2, 0.1]}}, "backward": {"rev-vdW-DF2_zero_point_change_to_the_top_eV": 0.0, "rev-vdW-DF2_prefactor_over_the_top_at_300_°C_per_s": "4.9e+12", "log10_rate_constant_per_s": {"rev-vdW-DF2": [8.4, 9.2, 9.8], "r²SCAN+rVV10": [8.0, 8.8, 9.4], "optB88-vdW": [8.1, 9.0, 9.6], "RPBE": [9.3, 9.9, 10.3], "range": [1.3, 1.1, 0.9], "range_without_RPBE": [0.4, 0.4, 0.4]}}, "from_the_gas": {"about": "Of an ideal gas that is trapped at every collision, and then either leaves or takes this step, on 15 sites a nm². It assumes a free way to where the path begins, which may be a ready hole in the layer, so the real chance may be orders of magnitude lower.", "collisions_per_site_and_s_at_10_Pa": [15000.0, 13000.0, 12000.0], "log10_chance_per_collision_if_the_way_in_is_free": {"rev-vdW-DF2": [0.0, 0.0, 0.0], "r²SCAN+rVV10": [0.0, 0.0, 0.0], "optB88-vdW": [0.0, 0.0, 0.0], "RPBE": [-2.1, -2.4, -2.5], "range": [2.1, 2.4, 2.5], "range_without_RPBE": [0.0, 0.0, 0.0]}}}, "in_rev-vdW-DF2": {"apart": {"HCHO*": "C to 2 Ru; H to 1 Ru; O to 1 Ru", "HCO*": "C to 1 Ru; O to 1 Ru", "H*": "H to 3 Ru"}, "along_the_path": {"before": {"eV_against_the_top_on_the_structures_mesh": -0.11, "parting_C1–H2_Å": 1.21, "bonded": "C to 2 Ru; H to 1 Ru; O to 1 Ru"}, "top": {"eV_against_the_top_on_the_structures_mesh": 0.0, "parting_C1–H2_Å": 1.57, "bonded": "C to 2 Ru; H to 1 Ru; O to 1 Ru"}, "after": {"eV_against_the_top_on_the_structures_mesh": -0.5, "parting_C1–H2_Å": 2.93, "bonded": "C to 2 Ru; H to 3 Ru; O to 1 Ru"}}, "at_the_top": {"bonds_to_the_slab_Å": {"C1–Ru(s)": [2.14, 2.21], "H2–Ru(s)": [1.68], "O4–Ru(s)": [2.09]}, "own_bonds_Å": {"C1–H3": 1.11, "C1–O4": 1.33}, "bader_charge_e": -0.71, "bader_charges_e": {"C1": 0.39, "H2": -0.09, "H3": 0.03, "O4": -1.04}, "work_function_eV": {"the_layer_alone": 3.76, "with_it": 3.73}, "wavenumbers_cm-1": "678i 175 194 286 365 497 607 911 1114 1202 1802 2833", "to_the_nearest_spectators_Å": ["O4–H(l) 2.27", "H3–H(l) 2.38", "O4–H(l) 2.53"], "structure_Å": "C1 0.00 0.00 1.59; H2 1.13 -1.09 1.62; H3 0.47 0.50 2.46; O4 -1.18 -0.55 1.86; Ru(s) -0.26 1.30 -0.09; Ru(s) 1.08 -1.00 -0.06; Ru(s) -1.65 -1.03 -0.11; H(l) -0.84 -2.72 2.44; H(l) 1.15 2.78 2.53; H(l) -3.46 0.47 2.28"}}, "notes": ["Some of the clean face's values are from a cell of another width."], "doubts": ["The barrier to getting through the layer from the gas has no estimate here, and may be what limits this step.", "Some of these results are doubtful; see the notes after them."], "notes_on_the_results": {"doubts": ["In rev-vdW-DF2 2 of 4 starts of HCO* didn't stay as they were. The lowest of those became CO* + H*, 1.17 eV below the given state, which may be short-lived.", "In rev-vdW-DF2 2 of 5 starts of HCO* on the clean face didn't stay as they were. The lowest of those became CO* + H*, 1.00 eV below the given state, which may be short-lived."]}, "run_times": ["a search for a fragment's layers with the learned potential PET-MAD (244 atoms): 4,527 s on 16 vCPUs (AMD EPYC).", "anneals by molecular dynamics, and relaxations with a learned potential, and not DFT (148 atoms): 138 s on one shared H100.", "relaxations with a learned potential, and not DFT (148 atoms): 2 s on one shared H100.", "rev-vdW-DF2 relaxation of a slab in our DFT code, 4 runs (148 atoms): 525 to 856 s each on 16 vCPUs (AMD EPYC).", "rev-vdW-DF2 single point on a slab in our DFT code, with a search for lower electronic states, 4 runs (148 to 152 atoms): 71 to 1,361 s each on 16 vCPUs (AMD EPYC).", "a search for a fragment's poses with the learned potential PET-MAD (104 atoms): 192 s on 16 vCPUs (AMD EPYC).", "a search for a step's saddles with the learned potential PET-MAD, 2 runs (104 to 152 atoms): 1,720 to 2,407 s each on 16 vCPUs (AMD EPYC, Intel Xeon).", "a search for a fragment's poses among spectators with the learned potential PET-MAD (152 atoms): 445 s on 16 vCPUs (Intel Xeon).", "rev-vdW-DF2 search for a saddle and its ends in our DFT code, with the learned potential PET-MAD choosing the steps (152 atoms): 2,204 s on 16 vCPUs (Intel Xeon).", "r²SCAN+rVV10 single point on a slab in our DFT code, with a search for lower electronic states, 2 runs (148 to 152 atoms): 371 to 1,356 s each on 16 vCPUs (AMD EPYC, Intel Xeon).", "optB88-vdW single point on a slab in our DFT code, with a search for lower electronic states, 2 runs (148 to 152 atoms): 124 to 160 s each on 16 vCPUs (AMD EPYC).", "RPBE single point on a slab in our DFT code, with a search for lower electronic states, 2 runs (148 to 152 atoms): 97 to 132 s each on 16 vCPUs (AMD EPYC).", "rev-vdW-DF2 force constants of an adsorbate by finite differences in our DFT code (152 atoms): 1,162 s on 16 vCPUs (AMD EPYC)."]}